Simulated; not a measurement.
{"formula": "CuCd2(PO4)2", "space_group": "P-1", "property": "altermagnetism and spin splitting", "method": {"name": "r²SCAN+U (U = 3 eV on Cu)", "program": "dft", "known_error": "Its classing of a given order agreed with a second analysis for all 137 antiferromagnets in our tests, so it is as sure as the calculated order and structure."}, "notes": ["These values belong to the calculated collinear order, which may well not be the real one, and another order would have others.", "The remaining notes are on the crystal's structure and ground state.", "In our tests on ten oxides and oxychlorides of divalent Cu, the gap in r²SCAN with a U missed measured ones by 0.4 eV on average, and was from 1.0 too narrow to 0.4 too wide.", "r²SCAN+U can choose the wrong magnetic order, or give one to a crystal that really has none."], "caution": "The crystal's structure or ground state is in some doubt; see the notes after the results.", "values": {"is_altermagnet": false, "largest_spin_moment_within_a_sphere_μB": 0.72}, "structure": {"cell": {"a": 4.787, "b": 5.613, "c": 6.75, "alpha": 74.46, "beta": 86.45, "gamma": 70.13}, "sites": [["Cu", "1a", 0, 0, 0], ["Cd", "2i", 0.2958, 0.2812, 0.3103], ["P", "2i", 0.3726, 0.3175, 0.7873], ["O", "2i", 0.2043, 0.6033, 0.6769], ["O", "2i", 0.2304, 0.2242, 0.9934], ["O", "2i", 0.309, 0.694, 0.1632], ["O", "2i", 0.3788, 0.1332, 0.6526]], "relaxed_in": "r²SCAN+U (U = 3 eV on Cu)", "starting_structure": "a measured one from the Crystallography Open Database"}, "ground_state": {"method": "r²SCAN+U", "program": "dft", "energy_above_hull_meV_per_atom": 0, "magnetic_order": "antiferromagnetic", "kind_of_order_is_decided_in_this_method": false}, "notes_on_the_results": {"notes": ["In the calculated order, spins are parallel out to 4.79 Å, and opposed in all of the Cu–Cu pairs at 5.61 Å and in all at 6.01 Å. The real crystal's pattern can be another.", "It isn't an altermagnet, since a translation takes one spin's atoms to the other's, which makes the two spins' bands the same at every k-point. None of the orders that were searched is one.", "The remaining notes are on the crystal's structure and ground state.", "The magnetic order is undecided, since the lowest states are too close to rank with confidence.", "The gap depends on the order: in r²SCAN+U and on the same k-points, another state, with a net moment of 1.0 μB per formula unit, has a gap that is 0.09 eV narrower."]}}